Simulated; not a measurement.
{"material": "amorphous Ti₀.₈B₀.₂O₁.₆₃N₀.₁₈ on SiGe", "family": "amorphous insulators on silicon, germanium and other cubic channels", "design": {"channel": "SiGe", "host": "Ti", "guest": "B", "share": 0.2, "nitrogen": 0.1}, "what": "one periodic stack of amorphous Ti₀.₈B₀.₂O₁.₆₃N₀.₁₈ and SiGe(001), with two interfaces", "formula": "Ti36B9Ge44N9O88Si44", "method": "A stack is periodic, with two abrupt interfaces on SiGe(001), and has no native oxide, interlayer, hydrogen or fixed charge. The insulator has just enough extra anions to take the electrons of the faces' cut bonds. The channel is an unstrained, ordered cell of eight atoms, and not a random alloy. The insulator was melted and quenched between the faces by the learned potential PET-MAD, with every mass set to 25 u, under restraints that keep the channel whole, its back bonds free of anions, the anions apart and the film unpolarised. Then r²SCAN relaxed it for up to about eight steps at one k-point, with the channel's inner planes held, and lined up the two sides by the potentials at their atoms. The insulator's edges are medians over 6 cells of the glass alone, which PET-MAD quenched and r²SCAN relaxed. They are from PBE0 with 1/ε∞ of exact exchange, in one snapshot of PET-MAD's zero-point and 300 K vibrations. The channel's edges are HSE06's at r²SCAN's lattice, with the valence edge raised as spin–orbit coupling raises r²SCAN's. The code is our DFT code, but for the channel's lattice and spin–orbit shift and the glass's ε∞, which are VASP's.", "check_against_measurements": {"summary": "This method failed its check, against internal photoemission from one group on 12 channels and photoemission from seven groups on silicon. Between channels, a change in the insulator's conduction edge over the channel's valence edge was 0.68 eV off (root mean square), where 0.5 was allowed and predicting no change gives 0.70. A change of insulator was 0.69 eV off for electrons, against 0.64, and 0.87 for holes, against 0.92. Without silica, both were about twice as far off as predicting no change. Against internal photoemission, the conduction edges of insulators other than silica lay 0.5 eV too low on silicon, on average, and 0.5 eV too high on germanium. Barriers for holes were 0.7 eV too high on average, and Al₂O₃'s and HfO₂'s on silicon 0.9 to 2.3 eV too high. Nine of the alloy channels weren't compared, SiGe among them. The channel's gap, which the barrier for electrons subtracts, is unchecked, as are the density, the permittivity and the bonds.", "properties": {}}, "caveats": ["The potential feels no long-range field, and it sets where the ions near the interface end up, and so the interface's dipole. Melting eight pairs again in r²SCAN moved their mean barriers by up to 0.7 eV, and the standard errors leave that out.", "A stack has a gap if r²SCAN gives it over 0.3 eV at its one k-point. The others are averaged in, and the mean is unsound if they are the majority.", "By our own rule, a cell is partly crystallised if its cations' strongest Bragg peak is over half a perfect crystal's. Glassy ones have 0.15 to 0.4 of it, and some lie between.", "The hybrid's gaps of these glasses can miss those of real films by about 2 eV either way. Silica's is 9.9 eV against a measured 8.9 (Afanas'ev and Stesmans, 2000)."], "this_stack": {"electron_barrier_ev": null, "hole_barrier_ev": null, "r2scan_gap_at_one_k_point_ev": 0.196}, "mean_of_all_stacks": {"electron_barrier_ev": null, "hole_barrier_ev": null, "percent_with_a_gap": 40.0}, "partly_crystallised": false, "strongest_bragg_peak_of_the_cations": 0.26, "mean_atom_of_the_channel_faces": {"bonds_to_insulator_anions": 2.062, "bonds_to_insulator_cations": 0.062, "bonds_along_the_face": 0.0, "share_with_under_four_bonds": 0.0}, "largest_force_left_ev_angstrom": 0.139, "quench_ps": 13.8, "structure_from_learned_potential": {"lattice_angstrom": [[11.106, 0.0, 0.0], [0.0, 11.106, 0.0], [0.0, 0.0, 30.798]], "sites_fractional": [["Si", 0.0395, 0.0125, 0.4478], ["Ge", 0.2313, 0.2377, 0.4593], ["Si", 0.9823, 0.4855, 0.4616], ["Ge", 0.2594, 0.7574, 0.4563], ["Si", 0.4723, 0.9683, 0.4552], ["Ge", 0.782, 0.2831, 0.4405], ["Si", 0.5326, 0.5103, 0.452], ["Ge", 0.7323, 0.7219, 0.4458], ["Si", 0.1146, 0.3744, 0.4091], ["Ge", 0.3828, 0.1277, 0.4115], ["Si", 0.1335, 0.8714, 0.4039], ["Ge", 0.3815, 0.6168, 0.4104], ["Si", 0.6291, 0.3854, 0.4003], ["Ge", 0.8891, 0.1178, 0.4058], ["Si", 0.6143, 0.8729, 0.4077], ["Ge", 0.8921, 0.6171, 0.4057], ["Si", 0.0065, 0.249, 0.3606], ["Ge", 0.2552, 0.0063, 0.3616], ["Si", 0.0057, 0.7511, 0.3608], ["Ge", 0.2457, 0.4968, 0.3642], ["Si", 0.5038, 0.2492, 0.3621], ["Ge", 0.7453, 0.9989, 0.3631], ["Si", 0.4985, 0.7465, 0.362], ["Ge", 0.7544, 0.509, 0.358], ["Si", 0.1223, 0.125, 0.3155], ["Ge", 0.3778, 0.375, 0.3155], ["Si", 0.1223, 0.625, 0.3155], ["Ge", 0.3778, 0.875, 0.3155], ["Si", 0.6223, 0.125, 0.3155], ["Ge", 0.8778, 0.375, 0.3155], ["Si", 0.6223, 0.625, 0.3155], ["Ge", 0.8778, 0.875, 0.3155], ["Si", 0.0027, 0.0, 0.2705], ["Ge", 0.2472, 0.25, 0.2705], ["Si", 0.0027, 0.5, 0.2705], ["Ge", 0.2472, 0.75, 0.2705], ["Si", 0.5027, 0.0, 0.2705], ["Ge", 0.7472, 0.25, 0.2705], ["Si", 0.5027, 0.5, 0.2705], ["Ge", 0.7472, 0.75, 0.2705], ["Si", 0.1223, 0.375, 0.2254], ["Ge", 0.3778, 0.125, 0.2254], ["Si", 0.1223, 0.875, 0.2254], ["Ge", 0.3778, 0.625, 0.2254], ["Si", 0.6223, 0.375, 0.2254], ["Ge", 0.8778, 0.125, 0.2254], ["Si", 0.6223, 0.875, 0.2254], ["Ge", 0.8778, 0.625, 0.2254], ["Si", 0.0027, 0.25, 0.1803], ["Ge", 0.2472, 0.0, 0.1803], ["Si", 0.0027, 0.75, 0.1803], ["Ge", 0.2472, 0.5, 0.1803], ["Si", 0.5027, 0.25, 0.1803], ["Ge", 0.7472, 0.0, 0.1803], ["Si", 0.5027, 0.75, 0.1803], ["Ge", 0.7472, 0.5, 0.1803], ["Si", 0.1223, 0.125, 0.1352], ["Ge", 0.3778, 0.375, 0.1352], ["Si", 0.1223, 0.625, 0.1352], ["Ge", 0.3778, 0.875, 0.1352], ["Si", 0.6223, 0.125, 0.1352], ["Ge", 0.8778, 0.375, 0.1352], ["Si", 0.6223, 0.625, 0.1352], ["Ge", 0.8778, 0.875, 0.1352], ["Si", 0.9972, 0.0028, 0.0895], ["Ge", 0.243, 0.2503, 0.0918], ["Si", 0.9994, 0.5071, 0.0882], ["Ge", 0.2482, 0.7463, 0.0866], ["Si", 0.5008, 0.9989, 0.0918], ["Ge", 0.7451, 0.2556, 0.0895], ["Si", 0.4993, 0.5091, 0.0874], ["Ge", 0.7464, 0.7546, 0.0879], ["Si", 0.1182, 0.3729, 0.0463], ["Ge", 0.3779, 0.126, 0.05], ["Si", 0.1163, 0.8755, 0.0457], ["Ge", 0.382, 0.6323, 0.0345], ["Si", 0.6265, 0.3874, 0.0441], ["Ge", 0.8633, 0.1232, 0.0437], ["Si", 0.611, 0.8789, 0.0434], ["Ge", 0.8877, 0.6453, 0.0413], ["Si", 0.0058, 0.2348, 0.0035], ["Ge", 0.2478, 0.0029, 0.0032], ["Si", 0.9941, 0.7856, 0.9918], ["Ge", 0.2726, 0.4555, 0.9974], ["Si", 0.495, 0.2575, 0.0077], ["Ge", 0.6888, 0.0421, 0.9983], ["Si", 0.5324, 0.748, 0.9882], ["Ge", 0.7419, 0.5352, 0.9968], ["Ti", 0.4472, 0.0317, 0.5599], ["Ti", 0.1286, 0.6539, 0.9103], ["O", 0.0461, 0.0328, 0.8356], ["O", 0.0042, 0.8011, 0.7986], ["Ti", 0.1089, 0.8827, 0.8346], ["Ti", 0.8816, 0.2881, 0.6874], ["O", 0.8967, 0.4361, 0.8091], ["O", 0.701, 0.427, 0.7762], ["O", 0.5688, 0.5006, 0.654], ["Ti", 0.6333, 0.678, 0.8371], ["O", 0.9408, 0.2739, 0.9582], ["O", 0.3469, 0.8938, 0.6363], ["O", 0.9329, 0.9016, 0.6459], ["O", 0.6418, 0.1296, 0.7543], ["O", 0.7954, 0.3158, 0.8898], ["O", 0.4595, 0.855, 0.5645], ["Ti", 0.1772, 0.3447, 0.9019], ["Ti", 0.83, 0.492, 0.633], ["O", 0.5745, 0.81, 0.6542], ["O", 0.7612, 0.0275, 0.4948], ["O", 0.8338, 0.8627, 0.7223], ["O", 0.2905, 0.0035, 0.5532], ["O", 0.7272, 0.7273, 0.7929], ["Ti", 0.9424, 0.2037, 0.9037], ["Ti", 0.3495, 0.5379, 0.8467], ["O", 0.4737, 0.4386, 0.4927], ["Ti", 0.2944, 0.8209, 0.5893], ["Ti", 0.9798, 0.0962, 0.7852], ["O", 0.6903, 0.7898, 0.88], ["O", 0.1244, 0.5193, 0.5764], ["O", 0.1178, 0.1417, 0.9886], ["O", 0.4217, 0.387, 0.5907], ["O", 0.1256, 0.4846, 0.7708], ["Ti", 0.0421, 0.0032, 0.6125], ["Ti", 0.6622, 0.1419, 0.5233], ["O", 0.6263, 0.6392, 0.9792], ["O", 0.3252, 0.2786, 0.9065], ["O", 0.369, 0.8719, 0.4681], ["N", 0.1073, 0.612, 0.6589], ["O", 0.4085, 0.0853, 0.7748], ["O", 0.0594, 0.241, 0.7869], ["Ti", 0.421, 0.3355, 0.5355], ["Ti", 0.4961, 0.1674, 0.7224], ["Ti", 0.853, 0.4889, 0.8903], ["Ti", 0.5634, 0.8774, 0.8891], ["O", 0.5025, 0.8235, 0.9447], ["O", 0.7994, 0.5032, 0.5755], ["O", 0.2513, 0.8832, 0.8006], ["O", 0.1307, 0.112, 0.4666], ["B", 0.6061, 0.3878, 0.6648], ["O", 0.9917, 0.9307, 0.4882], ["O", 0.073, 0.1097, 0.5661], ["B", 0.4095, 0.1931, 0.7972], ["Ti", 0.0621, 0.3856, 0.812], ["O", 0.8731, 0.9758, 0.573], ["O", 0.3709, 0.1379, 0.6105], ["O", 0.1161, 0.1768, 0.9124], ["Ti", 0.3204, 0.0498, 0.6673], ["O", 0.8681, 0.6448, 0.6461], ["O", 0.0904, 0.6982, 0.966], ["O", 0.184, 0.454, 0.9469], ["N", 0.4796, 0.0265, 0.6911], ["Ti", 0.688, 0.0916, 0.8069], ["O", 0.7491, 0.2004, 0.5697], ["N", 0.459, 0.2958, 0.7744], ["O", 0.7056, 0.7401, 0.5755], ["O", 0.9271, 0.5807, 0.5021], ["N", 0.4813, 0.795, 0.8466], ["Ti", 0.4576, 0.8514, 0.6956], ["Ti", 0.3554, 0.3023, 0.64], ["O", 0.7327, 0.3643, 0.663], ["O", 0.5137, 0.5592, 0.8194], ["O", 0.2763, 0.6071, 0.8018], ["O", 0.1239, 0.8473, 0.5995], ["Ti", 0.5987, 0.8414, 0.5981], ["O", 0.2976, 0.457, 0.6601], ["O", 0.9136, 0.1317, 0.6406], ["B", 0.1928, 0.5884, 0.7697], ["N", 0.2492, 0.0149, 0.9454], ["O", 0.3928, 0.3463, 0.9863], ["O", 0.821, 0.9858, 0.796], ["O", 0.4935, 0.8471, 0.7553], ["O", 0.7297, 0.5591, 0.8638], ["O", 0.9004, 0.0516, 0.9153], ["O", 0.6343, 0.6066, 0.469], ["Ti", 0.2186, 0.1692, 0.5697], ["O", 0.8893, 0.3734, 0.4691], ["O", 0.5727, 0.0022, 0.8363], ["O", 0.4013, 0.6837, 0.6896], ["Ti", 0.4116, 0.5792, 0.6483], ["Ti", 0.8223, 0.6462, 0.5473], ["B", 0.164, 0.1061, 0.9456], ["Ti", 0.0881, 0.6128, 0.5301], ["O", 0.3745, 0.1879, 0.8401], ["O", 0.7857, 0.7709, 0.4988], ["O", 0.6793, 0.2522, 0.4836], ["O", 0.998, 0.579, 0.888], ["O", 0.2153, 0.4156, 0.8478], ["O", 0.5096, 0.1973, 0.5451], ["N", 0.9069, 0.879, 0.9665], ["O", 0.7198, 0.9849, 0.9448], ["Ti", 0.8585, 0.0024, 0.6899], ["Ti", 0.7808, 0.0805, 0.6069], ["O", 0.7223, 0.0314, 0.6626], ["O", 0.0798, 0.8011, 0.6895], ["O", 0.4497, 0.3845, 0.8587], ["O", 0.2899, 0.6135, 0.8926], ["O", 0.2022, 0.726, 0.511], ["Ti", 0.56, 0.3915, 0.8066], ["Ti", 0.8475, 0.8307, 0.7781], ["O", 0.9625, 0.7076, 0.568], ["O", 0.0571, 0.993, 0.7499], ["N", 0.1745, 0.6811, 0.739], ["O", 0.3478, 0.6695, 0.6025], ["B", 0.8229, 0.4184, 0.7738], ["B", 0.1245, 0.6836, 0.697], ["Ti", 0.002, 0.7432, 0.6347], ["O", 0.6474, 0.2537, 0.8354], ["O", 0.8916, 0.1441, 0.7241], ["B", 0.386, 0.2818, 0.8685], ["O", 0.1539, 0.0544, 0.6475], ["O", 0.8121, 0.5032, 0.9462], ["O", 0.0181, 0.3412, 0.8734], ["O", 0.1167, 0.5058, 0.485], ["B", 0.7608, 0.2584, 0.853], ["O", 0.8386, 0.1775, 0.8344], ["O", 0.5232, 0.0195, 0.5015], ["Ti", 0.4334, 0.9094, 0.8033], ["Ti", 0.1274, 0.4607, 0.6317], ["O", 0.2873, 0.9204, 0.7124], ["O", 0.8741, 0.3825, 0.7347], ["Ti", 0.1654, 0.8606, 0.7423], ["O", 0.5825, 0.1609, 0.9817], ["B", 0.8467, 0.9637, 0.942], ["O", 0.1216, 0.7993, 0.8837], ["N", 0.9672, 0.3961, 0.6492], ["O", 0.6236, 0.0042, 0.5834], ["Ti", 0.8538, 0.9186, 0.5177], ["N", 0.272, 0.2605, 0.5186], ["O", 0.2018, 0.2948, 0.6137], ["O", 0.5288, 0.2956, 0.6745], ["O", 0.3276, 0.2047, 0.6912]]}, "structure_after_r2scan": {"lattice_angstrom": [[11.106, 0.0, 0.0], [0.0, 11.106, 0.0], [0.0, 0.0, 30.798]], "sites_fractional": [["Si", 0.0318, 0.0102, 0.4497], ["Ge", 0.2284, 0.2316, 0.4601], ["Si", 0.9786, 0.4825, 0.4603], ["Ge", 0.2594, 0.7607, 0.4528], ["Si", 0.4693, 0.9684, 0.4546], ["Ge", 0.7807, 0.2877, 0.4372], ["Si", 0.5291, 0.5104, 0.4494], ["Ge", 0.7276, 0.7215, 0.4456], ["Si", 0.1114, 0.3714, 0.4102], ["Ge", 0.3805, 0.1278, 0.412], ["Si", 0.128, 0.8731, 0.4044], ["Ge", 0.3773, 0.6167, 0.4091], ["Si", 0.6276, 0.3868, 0.3983], ["Ge", 0.8862, 0.1182, 0.4066], ["Si", 0.613, 0.8728, 0.4082], ["Ge", 0.8896, 0.6207, 0.4074], ["Si", 0.0053, 0.2467, 0.3606], ["Ge", 0.253, 0.0053, 0.3617], ["Si", 0.0041, 0.7503, 0.3607], ["Ge", 0.2423, 0.4933, 0.3636], ["Si", 0.5022, 0.2483, 0.3615], ["Ge", 0.7448, 0.9981, 0.3628], ["Si", 0.4976, 0.7463, 0.3616], ["Ge", 0.7558, 0.5108, 0.3575], ["Si", 0.1223, 0.125, 0.3155], ["Ge", 0.3778, 0.375, 0.3155], ["Si", 0.1223, 0.625, 0.3155], ["Ge", 0.3778, 0.875, 0.3155], ["Si", 0.6223, 0.125, 0.3155], ["Ge", 0.8778, 0.375, 0.3155], ["Si", 0.6223, 0.625, 0.3155], ["Ge", 0.8778, 0.875, 0.3155], ["Si", 0.0027, 0.0, 0.2705], ["Ge", 0.2472, 0.25, 0.2705], ["Si", 0.0027, 0.5, 0.2705], ["Ge", 0.2472, 0.75, 0.2705], ["Si", 0.5027, 0.0, 0.2705], ["Ge", 0.7472, 0.25, 0.2705], ["Si", 0.5027, 0.5, 0.2705], ["Ge", 0.7472, 0.75, 0.2705], ["Si", 0.1223, 0.375, 0.2254], ["Ge", 0.3778, 0.125, 0.2254], ["Si", 0.1223, 0.875, 0.2254], ["Ge", 0.3778, 0.625, 0.2254], ["Si", 0.6223, 0.375, 0.2254], ["Ge", 0.8778, 0.125, 0.2254], ["Si", 0.6223, 0.875, 0.2254], ["Ge", 0.8778, 0.625, 0.2254], ["Si", 0.0027, 0.25, 0.1803], ["Ge", 0.2472, 0.0, 0.1803], ["Si", 0.0027, 0.75, 0.1803], ["Ge", 0.2472, 0.5, 0.1803], ["Si", 0.5027, 0.25, 0.1803], ["Ge", 0.7472, 0.0, 0.1803], ["Si", 0.5027, 0.75, 0.1803], ["Ge", 0.7472, 0.5, 0.1803], ["Si", 0.1223, 0.125, 0.1352], ["Ge", 0.3778, 0.375, 0.1352], ["Si", 0.1223, 0.625, 0.1352], ["Ge", 0.3778, 0.875, 0.1352], ["Si", 0.6223, 0.125, 0.1352], ["Ge", 0.8778, 0.375, 0.1352], ["Si", 0.6223, 0.625, 0.1352], ["Ge", 0.8778, 0.875, 0.1352], ["Si", 0.9969, 0.0019, 0.0897], ["Ge", 0.2443, 0.249, 0.0924], ["Si", 1.0, 0.5063, 0.0885], ["Ge", 0.2488, 0.7447, 0.0871], ["Si", 0.5014, 0.9977, 0.0922], ["Ge", 0.7465, 0.2539, 0.0899], ["Si", 0.5, 0.5079, 0.0874], ["Ge", 0.7485, 0.7529, 0.0879], ["Si", 0.1201, 0.3718, 0.0468], ["Ge", 0.3794, 0.1251, 0.0505], ["Si", 0.117, 0.8739, 0.0464], ["Ge", 0.3809, 0.6296, 0.0339], ["Si", 0.6268, 0.3842, 0.0448], ["Ge", 0.8638, 0.1216, 0.043], ["Si", 0.6122, 0.877, 0.0437], ["Ge", 0.8889, 0.6418, 0.0402], ["Si", 0.0119, 0.2309, 0.0051], ["Ge", 0.2504, 0.9994, 0.0059], ["Si", 0.9971, 0.7836, 0.9925], ["Ge", 0.2759, 0.4497, 0.9986], ["Si", 0.4974, 0.2546, 0.0081], ["Ge", 0.6894, 0.0385, 0.9985], ["Si", 0.5336, 0.7436, 0.9897], ["Ge", 0.7398, 0.5296, 0.9983], ["Ti", 0.4614, 0.0419, 0.5596], ["Ti", 0.1303, 0.648, 0.9112], ["O", 0.0459, 0.0282, 0.8364], ["O", 0.0081, 0.7964, 0.7979], ["Ti", 0.1105, 0.8787, 0.8347], ["Ti", 0.8885, 0.2915, 0.688], ["O", 0.9025, 0.4342, 0.8123], ["O", 0.708, 0.4311, 0.7779], ["O", 0.5758, 0.5066, 0.6549], ["Ti", 0.6389, 0.6775, 0.8369], ["O", 0.9494, 0.2736, 0.9592], ["O", 0.352, 0.8844, 0.6426], ["O", 0.9661, 0.9184, 0.6451], ["O", 0.6521, 0.1263, 0.7512], ["O", 0.8072, 0.3077, 0.8875], ["O", 0.4922, 0.88, 0.577], ["Ti", 0.1856, 0.3377, 0.9026], ["Ti", 0.8333, 0.5056, 0.6372], ["O", 0.5878, 0.8062, 0.6577], ["O", 0.754, 0.0215, 0.4945], ["O", 0.842, 0.8692, 0.7191], ["O", 0.3047, 0.9963, 0.5576], ["O", 0.7342, 0.7302, 0.7927], ["Ti", 0.9515, 0.2006, 0.9064], ["Ti", 0.3539, 0.5365, 0.8487], ["O", 0.4685, 0.4409, 0.4907], ["Ti", 0.3252, 0.8283, 0.5909], ["Ti", 0.9842, 0.0967, 0.7857], ["O", 0.6964, 0.7836, 0.8814], ["O", 0.135, 0.5149, 0.5773], ["O", 0.1219, 0.1367, 0.9902], ["O", 0.4255, 0.3898, 0.5907], ["O", 0.1297, 0.4866, 0.7732], ["Ti", 0.0684, 0.9835, 0.6018], ["Ti", 0.666, 0.1512, 0.5198], ["O", 0.6283, 0.6359, 0.9801], ["O", 0.3342, 0.2719, 0.906], ["O", 0.3694, 0.8702, 0.4697], ["N", 0.122, 0.6152, 0.659], ["O", 0.4203, 0.0842, 0.7738], ["O", 0.068, 0.2382, 0.7869], ["Ti", 0.4226, 0.34, 0.5345], ["Ti", 0.505, 0.1677, 0.7221], ["Ti", 0.8523, 0.4848, 0.8913], ["Ti", 0.5721, 0.8736, 0.8911], ["O", 0.5077, 0.8179, 0.9452], ["O", 0.7891, 0.525, 0.5808], ["O", 0.2561, 0.8826, 0.8019], ["O", 0.1281, 0.1057, 0.4681], ["B", 0.6133, 0.3945, 0.6664], ["O", 0.977, 0.9285, 0.4895], ["O", 0.0867, 0.1076, 0.5603], ["B", 0.4191, 0.191, 0.7965], ["Ti", 0.0682, 0.3825, 0.8133], ["O", 0.8941, 0.9948, 0.5724], ["O", 0.3863, 0.1448, 0.6111], ["O", 0.124, 0.1697, 0.9138], ["Ti", 0.3266, 0.053, 0.6687], ["O", 0.8805, 0.6549, 0.6519], ["O", 0.0911, 0.6936, 0.9659], ["O", 0.1891, 0.4468, 0.9471], ["N", 0.4894, 0.0281, 0.6886], ["Ti", 0.6926, 0.0881, 0.805], ["O", 0.774, 0.2184, 0.558], ["N", 0.4689, 0.294, 0.7741], ["O", 0.7496, 0.7951, 0.5776], ["O", 0.9285, 0.5829, 0.5045], ["N", 0.4881, 0.7948, 0.847], ["Ti", 0.4664, 0.8497, 0.6953], ["Ti", 0.3668, 0.3064, 0.64], ["O", 0.7396, 0.376, 0.667], ["O", 0.5183, 0.5591, 0.8204], ["O", 0.2783, 0.6096, 0.8053], ["O", 0.1452, 0.8361, 0.5966], ["Ti", 0.6451, 0.8813, 0.6099], ["O", 0.3081, 0.4603, 0.6599], ["O", 0.8876, 0.1644, 0.6437], ["B", 0.1987, 0.589, 0.772], ["N", 0.2542, 0.0083, 0.9479], ["O", 0.3957, 0.3431, 0.9858], ["O", 0.824, 0.9798, 0.7956], ["O", 0.4974, 0.8459, 0.7557], ["O", 0.7312, 0.5559, 0.8635], ["O", 0.9003, 0.0508, 0.9157], ["O", 0.6288, 0.6066, 0.4674], ["Ti", 0.227, 0.168, 0.5727], ["O", 0.8778, 0.3781, 0.4702], ["O", 0.5815, 0.9996, 0.8359], ["O", 0.4048, 0.6865, 0.6897], ["Ti", 0.4204, 0.5836, 0.6478], ["Ti", 0.8324, 0.6551, 0.5485], ["B", 0.1702, 0.0988, 0.9471], ["Ti", 0.0935, 0.6074, 0.5294], ["O", 0.3829, 0.184, 0.8391], ["O", 0.7803, 0.7659, 0.4996], ["O", 0.6658, 0.2481, 0.4756], ["O", 0.0013, 0.5666, 0.8898], ["O", 0.2218, 0.4142, 0.849], ["O", 0.5198, 0.2101, 0.5444], ["N", 0.9111, 0.8757, 0.9658], ["O", 0.7211, 0.9797, 0.9448], ["Ti", 0.8684, 0.0004, 0.685], ["Ti", 0.7965, 0.1053, 0.5991], ["O", 0.738, 0.9922, 0.6477], ["O", 0.0928, 0.8003, 0.6905], ["O", 0.4561, 0.3809, 0.8583], ["O", 0.2944, 0.6108, 0.8949], ["O", 0.1982, 0.7174, 0.5057], ["Ti", 0.5666, 0.3917, 0.8073], ["Ti", 0.8548, 0.8296, 0.7758], ["O", 0.9761, 0.7018, 0.5708], ["O", 0.0658, 0.9891, 0.7522], ["N", 0.1866, 0.679, 0.74], ["O", 0.3699, 0.672, 0.6001], ["B", 0.8298, 0.4167, 0.7765], ["B", 0.1396, 0.6829, 0.698], ["Ti", 0.0198, 0.7395, 0.6363], ["O", 0.6541, 0.2513, 0.8348], ["O", 0.9015, 0.1359, 0.7228], ["B", 0.394, 0.277, 0.8679], ["O", 0.1743, 0.0594, 0.6356], ["O", 0.8076, 0.495, 0.9465], ["O", 0.0306, 0.328, 0.8726], ["O", 0.1096, 0.4927, 0.487], ["B", 0.7701, 0.2545, 0.8502], ["O", 0.8433, 0.1763, 0.8278], ["O", 0.5179, 0.0256, 0.5008], ["Ti", 0.4389, 0.9072, 0.804], ["Ti", 0.1353, 0.4583, 0.6315], ["O", 0.2913, 0.9349, 0.7147], ["O", 0.8813, 0.3766, 0.7384], ["Ti", 0.1744, 0.8629, 0.7432], ["O", 0.5848, 0.1579, 0.9817], ["B", 0.8491, 0.9602, 0.9422], ["O", 0.1192, 0.7917, 0.883], ["N", 0.9707, 0.4072, 0.6504], ["O", 0.641, 0.0397, 0.579], ["Ti", 0.8408, 0.9157, 0.5211], ["N", 0.2782, 0.2549, 0.5202], ["O", 0.2084, 0.297, 0.6162], ["O", 0.5371, 0.3006, 0.6748], ["O", 0.3357, 0.2047, 0.692]]}, "definitions": "The barrier for holes is the channel's valence edge less the insulator's, and that for electrons is the insulator's conduction edge less the channel's. By our own rule, the glass's valence edge passes over one filled level for every 20 anions, which in oxides usually puts it 0.2 to 0.7 eV under the highest, and with nitrogen can put it further. Its conduction edge passes over up to as many empty levels that are spread over fewer than ten atoms.", "notes_on_the_results": {"why_null": "Most of this design's stacks have no gap, so charge can cross their interfaces and pin the line-up. The mean barriers are left null, as are those of each stack with no gap."}, "run_times": ["r²SCAN and HSE06 on the channel's crystal in our DFT code (8 atoms): 40 s on 16 vCPUs (AMD EPYC).", "melt, quench and vibrations of the glass with PET-MAD, 6 runs (112 atoms): 1,031 to 2,638 s each on 4 vCPUs (AMD EPYC, Intel Xeon).", "r²SCAN relaxation of the glass in our DFT code, 6 runs (112 atoms): 287 to 1,018 s each on 16 vCPUs (AMD EPYC, Intel Xeon).", "levels of the glass in our DFT code, once with HSE06 and twice with dielectric-dependent PBE0, 6 runs (112 atoms): 287 to 1,979 s each on 16 vCPUs (AMD EPYC, Intel Xeon).", "melt and quench of the insulator on the channel with PET-MAD, 10 runs (230 atoms): 564 to 1,484 s each on 16 vCPUs (AMD EPYC, Intel Xeon).", "r²SCAN relaxation of the stack in our DFT code, 10 runs (230 atoms): 189 to 808 s each on 16 vCPUs (AMD EPYC, Intel Xeon)."]}